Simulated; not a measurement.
{"material": "amorphous Si₅₄Ge₂₂Ti₁₆B₈ oxide", "nominal_atomic_percent": {"B": 2.7, "Ge": 7.43, "O": 66.22, "Si": 18.24, "Ti": 5.41}, "how_its_cells_were_made": "The learned potential PET-MAD-S 1.6 cooled 6 melts of about 99 atoms (starting temperature 4100 to 4500 K) at 110 to 120 K/ps, with its pressure corrected to DFT's, to 45% of their starting temperature, and then to 300 K in a few ps. VASP, in r²SCAN+rVV10 without spin, then relaxed each glass's atoms and volume at 0 K. Springs kept the hot anions from pairing. So fast a quench leaves more disorder than a real glass has, and the composition may really crystallise or unmix.", "cell": "Number 6 of 6. One cell's values scatter about the glass's.", "atoms_in_the_cell": {"B": 2, "Ge": 8, "O": 65, "Si": 18, "Ti": 5}, "structure": {"method": "A learned potential's quench, last relaxed in r²SCAN+rVV10 by our DFT code.", "cubic_cell_side_angstrom": 11.481, "positions_angstrom": {"B": [[1.2, 4.1, 0.93], [7.19, 6.16, 10.71]], "Ge": [[5.1, 10.73, 2.18], [3.35, 3.65, 8.22], [6.05, 4.16, 7.27], [5.01, 4.64, 11.35], [10.72, 2.57, 8.57], [3.53, 4.45, 5.42], [0.19, 11.32, 3.23], [5.12, 5.06, 2.94]], "O": [[8.4, 10.53, 7.9], [0.02, 2.4, 10.12], [8.99, 6.43, 7.66], [4.57, 0.92, 1.96], [6.45, 5.83, 7.42], [9.77, 1.15, 8.4], [1.49, 0.39, 5.9], [7.3, 2.98, 7.05], [1.67, 5.34, 0.62], [10.84, 10.01, 2.5], [6.24, 1.39, 5.08], [8.0, 3.4, 4.56], [9.78, 4.03, 8.43], [3.14, 2.16, 7.31], [5.18, 3.95, 5.76], [0.24, 1.38, 2.41], [6.51, 10.33, 1.27], [8.27, 9.21, 11.2], [11.08, 10.43, 7.42], [10.58, 3.23, 3.95], [3.93, 0.17, 5.21], [8.3, 8.33, 2.22], [1.54, 6.35, 9.69], [5.69, 10.51, 3.81], [4.7, 5.57, 1.34], [2.35, 3.27, 4.9], [1.81, 2.94, 0.5], [3.62, 10.08, 10.65], [1.11, 9.8, 10.35], [4.98, 2.94, 0.26], [1.44, 8.14, 7.72], [2.43, 10.75, 8.33], [8.45, 0.4, 3.34], [5.05, 3.7, 8.64], [6.14, 10.57, 6.4], [10.94, 7.92, 9.34], [7.58, 6.54, 0.52], [0.08, 3.98, 1.69], [7.27, 8.32, 7.21], [10.71, 11.47, 4.69], [3.92, 9.53, 1.7], [6.55, 6.09, 3.21], [3.78, 5.42, 10.4], [2.29, 9.53, 5.63], [8.47, 10.06, 5.35], [9.2, 5.43, 3.29], [1.91, 11.04, 3.46], [0.37, 2.75, 7.25], [7.0, 1.67, 1.48], [7.43, 6.97, 9.64], [0.02, 5.91, 7.63], [6.54, 4.97, 10.58], [2.99, 4.95, 7.05], [2.8, 7.66, 0.12], [3.83, 5.5, 4.04], [10.71, 8.74, 0.3], [9.39, 2.42, 1.78], [10.16, 10.45, 9.83], [2.16, 0.81, 10.44], [8.72, 1.18, 5.81], [9.11, 11.43, 0.92], [2.31, 3.41, 9.54], [5.42, 3.33, 2.84], [9.86, 4.82, 5.84], [5.34, 8.21, 11.3]], "Si": [[7.57, 9.84, 6.71], [1.6, 2.32, 10.5], [10.84, 2.73, 2.43], [7.52, 2.24, 5.61], [9.87, 11.02, 8.35], [8.46, 1.09, 1.85], [2.34, 10.76, 9.95], [2.46, 6.21, 10.99], [3.91, 8.85, 0.2], [9.1, 11.46, 4.77], [11.08, 9.21, 10.3], [0.62, 7.06, 8.58], [2.5, 10.98, 4.97], [7.51, 6.92, 8.0], [9.39, 4.24, 4.42], [10.04, 5.26, 7.38], [5.49, 2.22, 1.64], [5.53, 11.41, 5.15]], "Ti": [[1.35, 9.86, 7.19], [1.72, 2.16, 6.23], [8.06, 6.51, 2.37], [6.96, 8.67, 0.62], [9.51, 9.67, 1.28]]}}, "density": {"method": "The volume that VASP's r²SCAN+rVV10 gave after the learned potential's quench.", "known_error": "It was 4% from the measured density (root mean square) in 45 oxide glasses and dense films.", "caution": "Some of these results are doubtful; see the notes after them.", "g_per_cm3": 2.62, "notes_on_the_results": {"caution": ["In this cell, 7.9% of the volume lies over 2.2 Å from any atom, where another cell of this glass has 1%. Such holes can put the density, the conductivity and the dielectric constants far under a dense film's."]}}, "thermal_conductivity": {"method": "Calculated by the harmonic theory of Allen and Feldman, in r²SCAN+rVV10 without spin, by our plane-wave PAW DFT code. That relaxed the cell's atoms again at its volume, to 0.003 eV/Å, and found its force constants by perturbation theory, at 500 eV and Γ. They were interpolated to 4×4×4 wavevectors, with the long-ranged forces of the Born charges. A mode's diffusivity sums its couplings to the others by the heat flux, and we gave that sum's delta function a Gaussian's standard deviation of 1.5 meV, which is four spacings of the lower half of the modes. The modes have Bose–Einstein statistics, and the structure is frozen at every temperature. Anharmonicity, the long free paths of sound waves, any electrons' heat and a film's interfaces are left out.", "known_error": "It usually reads low, and it failed its check on films. For about 55 bulk oxide glasses at room temperature, it gave a median 0.8 of the measured value, and 0.65 to 1.1 for eight in ten. About a quarter of those were measured as diffusivities, which we multiplied by our own heat capacities. For 19 oxide and nitride films the median was 0.8 too, but that range was 0.5 to 1.6, and it predicted the changes between one laboratory's films no better than assuming none. In–Zn and In–Ga–Zn oxides read 0.45 to 0.75, and no oxide of Hf or Zr could be checked. Other temperatures are nearly unchecked, and the cold values can be much lower still, as Si₃N₄'s was at 100 K.", "at_300_k_w_per_m_k": 0.707, "along_x_y_and_z_at_300_k_w_per_m_k": [0.658, 0.835, 0.627], "by_temperature_w_per_m_k": {"100 K": 0.396, "150 K": 0.522, "200 K": 0.605, "250 K": 0.663, "300 K": 0.707, "400 K": 0.767, "500 K": 0.805, "600 K": 0.83}}, "dielectric_response": {"method": "Perturbation theory in r²SCAN+rVV10 by our DFT code, on a shifted 2×2×2 mesh, with the ions' part from the harmonic modes at Γ. One soft mode can dominate that part in a cell.", "known_error": "These weren't themselves checked against measurements. In 356 oxide cells both constants were a median 2% above those of a method in VASP, whose static constant erred by about 25% against measured oxides. That one was 1.6 to 1.8 times too high for five of nine films with much La or Zr, and only 0.4 to 0.6 of the four highest measured constants, those of Nb₂O₅, SrTa₂O₆, LaLuO₃ and a bismuth borate.", "electronic_dielectric_constant": 2.44, "static_dielectric_constant": 4.86, "mean_born_charges_e": {"B": 2.38, "Ge": 3.23, "O": -1.68, "Si": 3.36, "Ti": 3.67}}, "run_times": ["r²SCAN+rVV10 relaxation, perturbation theory with a field and Allen–Feldman sums in our DFT code (98 atoms): 531 s on 16 vCPUs (AMD EPYC)."]}